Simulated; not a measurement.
{"formula": "La2YBi2", "space_group": "P4/mbm", "property": "orbital make-up of the electronic states", "method": {"name": "r²SCAN+rVV10, with Löwdin's projections of the states", "program": "our DFT code", "known_error": "In our tests on 61 crystals, our DFT code and VASP agreed within 0.05 eV on a centre and 1 point on a share nine times in ten, but another choice of orbitals often changes a share by 10 to 60% of itself, and typically moves a centre by 0.1 eV, or by 0.3 for an early metal's d and 0.7 for a metal's p."}, "notes": ["Our DFT code projects the states on free atoms' orbitals, made orthogonal by Löwdin's method, and our own script averages over energy, so counts and shares are approximate.", "A shell's centre is the mean energy of the middle 80% of its filled states, over all its element's atoms, and its marks are the means around their 10% and 90% points. Its count includes its share of the bonds, so a formally empty shell has one too.", "Energies are from the Fermi level, and states are counted down to −12 eV, or −17 for La 5d, Y 4d, Bi 6s and Bi 6p. A shell may have gaps between its marks, so its centre is a mean and needn't be a level. Weight in a distant band can pull a mark far out, and the centre too.", "Densities of states are of both spins, and are converged to about 5%, except beside narrow peaks and in dips. Those at the Fermi level are averaged over about 0.1 eV, so beside a steep edge they take in its tail.", "The rest of the states lies in shells that aren't named, such as most elements' outer s, or in no orbital, as between the atoms. Most metals' empty p shells aren't projected on, so their neighbours' counts and shares take in part of that weight.", "The d shells of La and Y are wide enough to take in part of the neighbours' states, so their weight in the filled states and at the Fermi level can be too high.", "The f shell of La is empty in the free atom, so its count is mixed in from other states, and its weight in the filled states and at the Fermi level depends much on the projection.", "These states are calculated without spin–orbit coupling, which would split Bi 6p."], "caution": "The crystal's structure or ground state is in some doubt; see the notes after the results.", "structure": {"cell": {"a": 8.59, "c": 4.485}, "sites": [["La", "4g", 0.1504, 0.6504, 0], ["Y", "2b", 0, 0, 0.5], ["Bi", "4h", 0.346, 0.846, 0.5]], "relaxed_in": "r²SCAN+rVV10", "starting_structure": "a calculated one from the Alexandria database"}, "values": {"filled_shells": {"La 5d": {"electrons_per_atom": 2.2, "centre_eV": -2.05, "lower_mark_eV": null, "upper_mark_eV": -0.3}, "La 4f": {"electrons_per_atom": 0.1, "centre_eV": -1.68, "lower_mark_eV": -4.1, "upper_mark_eV": -0.3}, "Y 4d": {"electrons_per_atom": 1.8, "centre_eV": -1.68, "lower_mark_eV": null, "upper_mark_eV": -0.2}, "Bi 6s": {"electrons_per_atom": 1.6, "centre_eV": -11.09, "lower_mark_eV": -11.4, "upper_mark_eV": -10.7}, "Bi 6p": {"electrons_per_atom": 3.6, "centre_eV": -2.7, "lower_mark_eV": -3.9, "upper_mark_eV": -1.5}}, "states_at_the_fermi_level_per_eV_per_atom": 0.62, "mean_states_per_eV_per_atom_in_ranges_from_the_fermi_level": {"−1.5 to 0 eV": 0.51, "−0.3 to 0 eV": 0.56, "0 to 0.3 eV": 0.75, "0 to 1.5 eV": 1.15}, "shares_at_the_fermi_level_percent": {"La 5d": 51, "Y 4d": 35, "La 4f": 4, "Bi 6p": 4, "the rest": 6}, "states_at_the_fermi_level_per_eV_per_atom_of_its_element": {"La 5d": 0.79, "La 4f": 0.063, "Y 4d": 1.08, "Bi 6s": 0.005, "Bi 6p": 0.058}}, "ground_state": {"method": "r²SCAN+rVV10", "program": "our DFT code", "energy_above_hull_meV_per_atom": 15, "magnetic_order": "antiferromagnetic"}, "notes_on_the_results": {"notes": ["Part of La 5d lies far down, among the s bands, which pull its lower mark down to −6.4 eV, so that isn't given as a value.", "Part of Y 4d lies far down, among the s bands, which pull its lower mark down to −5.5 eV, so that isn't given as a value.", "Within 1.5 eV of the Fermi level the density of states, per eV and atom and averaged over about 0.1 eV, is highest (2.31) at the upper end of that range. Within 1.5 eV of the Fermi level it is lowest (0.30) at −1.15 eV.", "The remaining notes are on the crystal's structure and ground state.", "DFT often gives a metal weak moments that the real one lacks, so this one's may not be real."]}, "run_times": {"this_property": ["Our DFT code, r²SCAN+rVV10 single point with density of states (20 atoms, 72 k-points, 540-point k-mesh for the density of states, spin-polarised): 9.2 min on 16 vCPUs (AMD EPYC)."]}}